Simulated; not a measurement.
{"formula": "C2H6KO6P", "space_group": "P2_1/c", "property": "orbital make-up of the electronic states", "method": {"name": "r²SCAN+rVV10, with Löwdin's projections of the states", "program": "our DFT code", "known_error": "In our tests on 61 crystals, our DFT code and VASP agreed within 0.05 eV on a centre and 1 point on a share nine times in ten, but another choice of orbitals often changes a share by 10 to 60% of itself, and typically moves a centre by 0.1 eV, or by 0.3 for an early metal's d and 0.7 for a metal's p."}, "notes": ["Our DFT code projects the states on free atoms' orbitals, made orthogonal by Löwdin's method, and our own script averages over energy, so counts and shares are approximate.", "A shell's centre is the mean energy of the middle 80% of its filled states, over all its element's atoms, and its marks are the means around their 10% and 90% points. Its count includes its share of the bonds, so a formally empty shell has one too.", "What a shell has below the lowest energy that is counted, as in the 2s bands of N, O and F, is left out, so its count can be short.", "Energies are from the valence-band top, and states are counted down to −12 eV, or −17 for K 3p. A shell may have gaps between its marks, so its centre is a mean and needn't be a level. Weight in a distant band can pull a mark far out, and the centre too.", "The shares of the highest filled and the lowest empty state are means over any states that are degenerate with them. Those within 0.3 eV can differ, since a flatter band nearby can outweigh that state.", "The rest of the states lies in shells that aren't named, such as most elements' outer s, or in no orbital, as between the atoms. Most metals' empty p shells aren't projected on, so their neighbours' counts and shares take in part of that weight.", "The remaining notes are on the crystal's structure and ground state.", "The gap in r²SCAN+rVV10 is typically 20 to 30% too narrow, by our tests."], "caution": "The crystal's structure or ground state is in some doubt; see the notes after the results.", "values": {"filled_shells": {"K 3p": {"electrons_per_atom": 6.0, "centre_eV": -10.51, "lower_mark_eV": -10.6, "upper_mark_eV": -10.3}, "H 1s": {"electrons_per_atom": 0.5, "centre_eV": -5.76, "lower_mark_eV": -8.8, "upper_mark_eV": -2.8}, "C 2p": {"electrons_per_atom": 2.5, "centre_eV": -4.48, "lower_mark_eV": -7.2, "upper_mark_eV": -1.0}, "P 3p": {"electrons_per_atom": 1.3, "centre_eV": -4.63, "lower_mark_eV": -7.8, "upper_mark_eV": -2.3}, "O 2p": {"electrons_per_atom": 4.9, "centre_eV": -2.72, "lower_mark_eV": -7.1, "upper_mark_eV": -0.4}}, "shares_within_0.3_eV_of_the_valence_band_top_percent": {"O 2p": 87, "C 2p": 9, "H 1s": 1, "the rest": 3}, "shares_within_0.3_eV_of_the_conduction_band_bottom_percent": {"C 2p": 48, "O 2p": 34, "H 1s": 5, "P 3p": 3, "the rest": 11}, "shares_of_the_highest_filled_state_percent": {"O 2p": 84, "C 2p": 12, "H 1s": 1, "the rest": 3}, "shares_of_the_lowest_empty_state_percent": {"C 2p": 46, "O 2p": 32, "H 1s": 7, "P 3p": 3, "the rest": 13}}, "structure": {"cell": {"a": 6.935, "b": 5.958, "c": 15.98, "beta": 98.28}, "sites": [["K", "4e", 0.1695, 0.1168, 0.3289], ["H", "4e", 0.0171, 0.2061, 0.1212], ["H", "4e", 0.1516, 0.732, 0.0521], ["H", "4e", 0.2005, 0.0359, 0.9436], ["H", "4e", 0.304, 0.6471, 0.3937], ["H", "4e", 0.4108, 0.7261, 0.0546], ["H", "4e", 0.4964, 0.7266, 0.7788], ["C", "4e", 0.2892, 0.6716, 0.0864], ["C", "4e", 0.3128, 0.7507, 0.1761], ["P", "4e", 0.288, 0.1352, 0.5836], ["O", "4e", 0.1339, 0.1981, 0.6443], ["O", "4e", 0.1751, 0.6971, 0.7119], ["O", "4e", 0.1784, 0.575, 0.3976], ["O", "4e", 0.2255, 0.213, 0.4948], ["O", "4e", 0.4874, 0.2104, 0.6264], ["O", "4e", 0.4938, 0.7489, 0.2147]], "relaxed_in": "r²SCAN+rVV10", "starting_structure": "a measured one from the Crystallography Open Database"}, "ground_state": {"method": "r²SCAN+rVV10", "program": "our DFT code", "energy_above_hull_meV_per_atom": 98, "magnetic_order": "none"}, "notes_on_the_results": {"notes": ["The highest energy at which K 3p holds most of the states is −10.43 eV, and the next band begins 1.05 eV above that.", "The remaining notes are on the crystal's structure and ground state.", "Its volume ends 5% smaller than in the measured structure from which it began."]}, "run_times": {"this_property": ["Our DFT code, r²SCAN+rVV10 single point with density of states (64 atoms, 60 k-points, 320-point k-mesh for the density of states): 2.1 min on 16 vCPUs (AMD EPYC)."]}}